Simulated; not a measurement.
{"formula": "CaRe3(OH)3S4·3H2O", "space_group": "P-3", "property": "lattice thermal conductivity", "of": {"temperature_K": 600}, "method": {"name": "the phonons' Boltzmann equation with three-phonon, four-phonon and isotope scattering, and wave-like tunnelling between branches, on forces from r²SCAN+rVV10", "program": "The DFT code, phono3py 4.13 and FourPhonon 1.3, with our own scripts for the force constants", "known_error": "In our tests near 300 K, some in PBEsol, crystals that were too anharmonic for this method or had imaginary modes came out at 0.3 to 4 times the measured value."}, "notes": ["The crystal is taken as perfectly ordered, and any mixing of its elements on one kind of site, as in a solid solution, would usually lower the conductivity, and greatly if their masses differ widely.", "An element's sites are numbered in the order in which the structure lists them.", "Wavevectors q are in the reciprocal axes of the conventional cell.", "The values leave out spin–orbit coupling.", "The remaining notes are on the crystal's structure and ground state.", "The gap in r²SCAN+rVV10 is typically 20 to 30% too narrow, by our tests.", "With spin–orbit coupling a gap in r²SCAN+rVV10 is usually too narrow, so it needn't be nearer the real one than the gap without."], "caution": "Some of these results are doubtful; see the notes after them.", "structure": {"cell": {"a": 8.273, "c": 9.294}, "sites": [["Ca", "2d", "1/3", "2/3", 0.1157], ["Re", "6g", 0.0537, 0.2007, 0.3866], ["O", "6g", 0.1021, 0.4255, 0.2528], ["O", "6g", 0.1326, 0.7293, 0.9716], ["H", "6g", 0.0507, 0.4906, 0.3067], ["H", "6g", 0.136, 0.3262, 0.9621], ["H", "6g", 0.0626, 0.6769, 0.8805], ["S", "2c", 0, 0, 0.1831], ["S", "6g", 0.1025, 0.3763, 0.6043]], "relaxed_in": "r²SCAN+rVV10", "starting_structure": "a calculated one from the Materials Project"}, "values": {"conductivity_W_per_m_K": null}, "ground_state": {"method": "r²SCAN+rVV10", "program": "dft", "energy_above_hull_meV_per_atom": 0, "magnetic_order": "none"}, "notes_on_the_results": {"notes": ["The conductivity isn't settled, since the calculation gives its phonons a mean width of 32.1% of their frequencies, counting none as over 100%, which is too wide for the method, whose limit is 8%. That width may be the method's error, since the crystal has stiff bonds, with phonons up to 3648 cm⁻¹, and where such bonds swing, as in a molecular ion, this method can overstate four-phonon scattering. Without four-phonon scattering, whose calculated rates are unsure once they are so high, the mean width would be 6.2%. The fitted force constants give no imaginary phonon.", "Much of the heat would pass by tunnelling between modes, which this method overestimates in a crystal of weakly bound layers, chains or molecules. The solution itself came to 1.25 W/(m K), as a mean over directions. That and the figures below may be far off, and count as no values. In our tests, crystals that were too anharmonic mostly came out at 0.4 to 0.9 times their measured conductivities, but CuI at 4 times. The force constants were fitted to the forces in 48 randomly displaced supercells, with Born charges found by perturbation theory with r²SCAN.", "By direction, the solution came to 1.30 W/(m K) in the plane of a and b, and 1.14 along c. The lowest isn't settled, since much of it is tunnelling between modes, which this method overestimates across weakly bound layers or chains.", "The heat capacity is 2.67 MJ/(m³ K). In displacements as large as classical thermal motion's, the cubic forces are 22% of the harmonic ones. The strongest bonds set that figure, which says little of a loosely held atom. Over all the modes, most of which carry little heat, the phonons' widths are on average 32.1% of their frequencies, and would be 6.2% without four-phonon scattering. Four-phonon collisions make 32% of the scattering of those that carry the heat.", "Half of the heat is carried by phonons below 30 cm⁻¹, and nine tenths below 59, in a spectrum that reaches 3648 and whose widest gap runs from 1669 to 3147. Half is carried by free paths of over 7.1 nm, in modes that hold 0.28% of the heat capacity. Half is carried by phonons that are faster than 1.7 km/s, and half by those that live longer than 4.2 ps. These medians follow whichever modes still carry the heat, so more scattering can raise them.", "By frequency, in steps of 25 cm⁻¹ from zero, the shares of the heat are 35, 52, 5, 0, 1, 1, 1, 1 and 0%, with 5% above 225. By branch, counted from the lowest at each wavevector, the first 6 carry 31, 32, 24, 3, 1 and 1%, and the other 132 together 8%.", "These are the 8 modes with the largest shares of the heat on this mesh of 75 wavevectors, each with its number of equivalent wavevectors, its frequency, speed and lifetime, and their joint share: branch 3 at q = (1/5, 0, 0), ×6, 30 cm⁻¹, 2.8 km/s, 5.7 ps, 17.5%; branch 1 at q = (1/5, 0, 0), ×6, 13 cm⁻¹, 1.8 km/s, 13 ps, 14.8%; branch 2 at q = (1/5, 0, 0), ×6, 22 cm⁻¹, 2.4 km/s, 6.1 ps, 12.9%; branch 2 at q = (1/5, 0, 1/3), ×6, 30 cm⁻¹, 1.7 km/s, 3.9 ps, 5.0%; branch 3 at q = (0, 0, 1/3), ×2, 44 cm⁻¹, 2.6 km/s, 3.0 ps, 4.0%; branch 1 at q = (1/5, 0, 1/3), ×6, 25 cm⁻¹, 1.9 km/s, 2.3 ps, 3.5%; branch 2 at q = (2/5, −1/5, 1/3), ×6, 33 cm⁻¹, 1.5 km/s, 4.5 ps, 3.3%; branch 2 at q = (0, 1/5, 1/3), ×6, 33 cm⁻¹, 1.5 km/s, 2.8 ps, 2.8%. The modes nearest Γ also stand for the longer waves that the mesh misses, so their shares, and those of the lowest frequencies, depend on the mesh. The four-phonon rates are sampled at random, so the lifetime and share of a mode that is scattered mostly that way can be far off.", "It would be 15% higher without four-phonon scattering, the same with one isotope of each element, and the same by relaxation times. Tunnelling between modes gives 80% of it, or 1.0 W/(m K), which is left out of the shares of the heat above. Our own correction for the longest sound waves, which phono3py's mesh samples poorly, gives 5% of the conductivity. In grains of 100 nm, whose walls scatter every phonon, it is 1.22 W/(m K), or 98% as much. That includes 1.0 W/(m K) of tunnelling, which was calculated again with the walls' scattering added to the modes' widths. Of the heat in those grains, tunnelling aside, half is carried below 30 cm⁻¹ and nine tenths below 65, and the lowest three branches carry 85%. Tunnelling isn't calculated again for the mean values without four-phonon scattering and with one isotope of each element, but is held at 1.0 W/(m K).", "By the fitted force constants, the lowest optical mode at Γ is 64 cm⁻¹, with 57% of its kinetic energy on Re, 31% on S (20% on S2 and 11% on S1) and 11% on O; and the lowest mode of the waves that double the cell, at M, is 24 cm⁻¹, with 70% of its kinetic energy on Re, 16% on S (12% on S2) and 10% on O. Under 40 cm⁻¹ the fit can be off by tens of cm⁻¹, and can hide a weak instability. A mode can be low because its atoms are heavy, so these shares needn't show which atom is held most loosely.", "At 600 K its phonons are strongly damped. Heat then also shifts their frequencies, which is left out, and can change the value by a third or more. The widths and the four-phonon share may be too high, and the conductivity too low, since the crystal has stiff bonds, with phonons up to 3648 cm⁻¹, and where such bonds swing, as in a molecular ion, this method can overstate four-phonon scattering. Hydrogen's zero-point motion is large, and its effect on the force constants is left out. In our test, r²SCAN gave LiH 1.5 times its measured conductivity, and NaH 3 times a pressed pellet's.", "A separate calculation of its harmonic spectrum, by frozen waves, found no imaginary mode at its own wavevectors.", "The remaining notes are on the crystal's structure and ground state.", "The crystal's relaxation moved far from the starting structure."]}, "run_times": {"this_property": ["Drawing of randomly displaced supercells: 4 s on 4 vCPUs (AMD EPYC).", "r²SCAN+rVV10 single point, 52 runs: from 8 s (138 atoms, 1 k-point) to 87 s (230 atoms, 4 k-points) on 16 vCPUs, summing to 21 min.", "r²SCAN DFPT permittivity and Born charges with their ground state (46 atoms, 36 k-points, further k-points of its own for the field's response): 61 s on 16 vCPUs (Intel Xeon).", "phono3py and FourPhonon, phonon Boltzmann transport with three-phonon scattering and randomly sampled four-phonon processes, after a fit of force constants to given forces (46 atoms, 75 three-phonon q-points): 11 min on 16 vCPUs (AMD EPYC).", "Together these used 8.8 vCPU-hours."]}}